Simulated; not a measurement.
{"formula": "MnSbO4", "space_group": "Cmmm", "property": "lattice thermal conductivity", "of": {"temperature_K": 600}, "method": {"name": "the phonons' Boltzmann equation with three-phonon, four-phonon and isotope scattering but none by spins, and wave-like tunnelling between branches, on forces from r²SCAN+U", "program": "The DFT code, phono3py 4.13 and FourPhonon 1.3, with our own scripts for the force constants", "known_error": "In our test of r²SCAN near 300 K on 44 crystals that are bonded in three dimensions, it lay typically 13% above single crystals' measured values and 50% above polycrystals', and one in ten was off by a factor of 2. None of those was a metal or a magnet, or held hydrogen."}, "notes": ["The conductivity is a mean over directions, for the perfect lattice as it is at 0 K, whether or not that survives to this temperature.", "The force constants were fitted to the forces in 76 randomly displaced supercells, with Born charges found by perturbation theory with PBEsol+U, on the crystal as relaxed in that, with a U of 3.9 eV on Mn.", "The strongest bonds set the cubic forces' share, which says little of a loosely held atom.", "The carriers' medians are weighted by the heat that each mode carries, and that of the free path needn't be the product of the other two. These medians follow whichever modes still carry the heat, so more scattering can raise them.", "The carriers' speed along a direction is only its part that way, and the figures that name no direction are of the mean.", "Branches are counted from the lowest at each wavevector.", "The phonons' mesh has 2,142 wavevectors, and a listed mode's share of the heat is that of all its equivalent wavevectors together. The modes nearest Γ also stand for the longer waves that the mesh misses, so their shares, and those of the lowest frequencies, depend on the mesh.", "Tunnelling between branches is in the conductivity, and is left out of the shares of the heat and of the medians.", "The crystal is taken as perfectly ordered, and any mixing of its elements on one kind of site, as in a solid solution, would usually lower the conductivity, and greatly if their masses differ widely.", "An element's sites are numbered in the order in which the structure lists them.", "The heat capacity and the diffusivity too are the vibrations' alone.", "Wavevectors q are in the reciprocal axes of the conventional cell.", "The values leave out spin–orbit coupling.", "The remaining notes are on the crystal's structure and ground state.", "In our tests on oxides, the gap in r²SCAN with a U missed measured ones by 0.5 eV on average, and was about as often too wide as too narrow.", "r²SCAN+U can choose the wrong magnetic order, or give one to a crystal that really has none."], "structure": {"cell": {"a": 6.445, "b": 7.066, "c": 3.001}, "sites": [["Mn", "2a", 0, 0, 0], ["Sb", "2c", 0.5, 0, 0.5], ["O", "4h", 0.1906, 0, 0.5], ["O", "4i", 0, 0.3164, 0]], "relaxed_in": "r²SCAN+U (U = 1.7 eV on Mn)", "starting_structure": "a calculated one from the Alexandria database"}, "values": {"conductivity_W_per_m_K": 16, "conductivity_by_axis_W_per_m_K": {"a": 15, "b": 5.4, "c": 29}, "isotopically_pure_conductivity_W_per_m_K": 17, "conductivity_in_100_nm_grains_W_per_m_K": 12, "conductivity_by_axis_within_one_100_nm_grain_W_per_m_K": {"a": 9.8, "b": 3.7, "c": 22}, "frequency_below_which_heat_is_carried_in_100_nm_grains_cm-1": {"50%": 145, "90%": 335}, "percent_of_heat_by_the_lowest_three_branches_in_100_nm_grains": 55, "lattice_thermal_diffusivity_mm2_per_s": 5.0, "isochoric_heat_capacity_MJ_per_m3_K": 3.32, "heat_carriers": {"median_free_path_nm": 23, "median_speed_km_per_s": 4.3, "median_lifetime_ps": 5.4, "percent_of_heat_capacity_that_carries_half_the_heat": 2.3}, "heat_carriers_along_the_best_direction": {"median_speed_km_per_s": 4.3, "median_lifetime_ps": 3.6, "percent_of_heat_capacity_that_carries_half_the_heat": 2.2}, "heat_carriers_along_the_worst_direction": {"median_speed_km_per_s": 2.2, "median_lifetime_ps": 7.1, "percent_of_heat_capacity_that_carries_half_the_heat": 0.58}, "frequency_below_which_heat_is_carried_cm-1": {"50%": 116, "90%": 299}, "percent_of_heat_by_frequency_cm-1": {"0 to 50": 12, "50 to 100": 29, "100 to 150": 21, "150 to 200": 12, "200 to 250": 10, "250 to 300": 5, "300 to 350": 4, "350 to 400": 2, "over 400": 4}, "percent_of_heat_by_branch": {"1": 22, "2": 22, "3": 22, "4": 9, "5": 8, "6": 5, "7 to 18": 14}, "modes_that_carry_the_most_heat": [{"branch": 3, "at": "q = (0, 0, 1/17)", "equivalent_wavevectors": 2, "frequency_cm-1": 59, "speed_km_per_s": 9.0, "lifetime_ps": 56, "percent_of_heat": 3.1}, {"branch": 3, "at": "q = (1/9, 1/7, 0)", "equivalent_wavevectors": 4, "frequency_cm-1": 54, "speed_km_per_s": 8.3, "lifetime_ps": 21, "percent_of_heat": 1.6}, {"branch": 3, "at": "q = (0, 1/7, 1/17)", "equivalent_wavevectors": 4, "frequency_cm-1": 68, "speed_km_per_s": 8.1, "lifetime_ps": 20, "percent_of_heat": 1.6}, {"branch": 3, "at": "q = (1/9, 1/7, 1/17)", "equivalent_wavevectors": 8, "frequency_cm-1": 76, "speed_km_per_s": 7.7, "lifetime_ps": 12, "percent_of_heat": 1.4}, {"branch": 1, "at": "q = (1/9, 0, 0)", "equivalent_wavevectors": 2, "frequency_cm-1": 13, "speed_km_per_s": 2.3, "lifetime_ps": 420, "percent_of_heat": 1.2}, {"branch": 2, "at": "q = (1/9, 0, 1/17)", "equivalent_wavevectors": 4, "frequency_cm-1": 47, "speed_km_per_s": 5.4, "lifetime_ps": 35, "percent_of_heat": 1.1}, {"branch": 3, "at": "q = (1/9, 0, 1/17)", "equivalent_wavevectors": 4, "frequency_cm-1": 72, "speed_km_per_s": 8.1, "lifetime_ps": 15, "percent_of_heat": 1.1}, {"branch": 2, "at": "q = (1/9, 1/7, 1/17)", "equivalent_wavevectors": 8, "frequency_cm-1": 52, "speed_km_per_s": 5.2, "lifetime_ps": 17, "percent_of_heat": 1.0}], "heat_capacity_weighted_anharmonic_linewidth_percent_of_frequency": 1.9, "cubic_forces_at_classical_thermal_displacements_percent_of_harmonic": 19, "four_phonon_percent_of_heat_carrying_phonons_scattering": 11, "tunnelling_percent_of_conductivity": 2}, "ground_state": {"method": "r²SCAN+U", "program": "dft", "energy_above_hull_meV_per_atom": 0, "magnetic_order": "antiferromagnetic"}, "notes_on_the_results": {"notes": ["The forces are those of the antiferromagnetic state that was calculated, at 0 K. Its spins or orbitals then have less symmetry than the crystal, so the fit averages the force constants over their domains, and misses the harmonic forces by 1.0%. Heat that the spins carry is left out, and so is their scattering of phonons. That scattering would lower the lattice's part, above all where the spins are disordered. In our test at 300 K, MnF₂, MnO and MnTe, and NiO and Fe₂O₃ with a U, came out at 0.7 to 1.4 times their measured conductivities, but Cr₂O₃ at 3.4 times.", "The conductivity would be 14% higher without four-phonon scattering, and 3% lower in the relaxation-time approximation.", "Our own correction for the longest sound waves, which phono3py's mesh samples poorly, gives 8% of the conductivity.", "The grains' walls are taken to scatter every phonon. The conductivity in grains includes 0.39 W/(m K) of tunnelling, which was calculated again with the walls' scattering added to the modes' widths. The values by axis within one grain include tunnelling.", "By the fitted force constants, the lowest optical mode at Γ is 116 cm⁻¹, with 100% of its kinetic energy on O (60% on O1 and 40% on O2); and the lowest mode of the waves that double the cell, at the zone-boundary point q = (1, 0, 0), is 75 cm⁻¹, moving the atoms mostly along a, with 57% of its kinetic energy on Sb, 23% on Mn and 20% on O (12% on O1). A mode can be low because its atoms are heavy, so these shares needn't show which atom is held most loosely.", "A separate calculation of its harmonic spectrum, by frozen waves, found no imaginary mode at its own wavevectors."]}, "run_times": {"this_property": ["Drawing of randomly displaced supercells: 1 s on 4 vCPUs (AMD EPYC).", "r²SCAN+U single point, 80 runs (spin-polarised): from 18 s (36 atoms, 18 k-points) to 51 s (48 atoms, 18 k-points) on 16 vCPUs, summing to 42 min.", "PBEsol+U single point, 5 runs (12 atoms, spin-polarised): from 9 s (36 k-points, light settings) to 22 s (288 k-points) on 4 vCPUs (AMD EPYC), summing to 60 s.", "PBEsol+U search for the lowest filling of the orbitals, 2 runs (12 atoms, 3×3×3 k-mesh, spin-polarised, light settings): 4 s each on 4 vCPUs (AMD EPYC).", "PBEsol+U relaxation (12 atoms, 64 k-points, spin-polarised, 6 steps): 19 s on 4 vCPUs (AMD EPYC).", "PBEsol+U single point with band energies, 2 runs (12 atoms, 288 k-points, spin-polarised): 8 s (bands at 35 k-points) and 10 s (bands at 134 k-points) on 16 vCPUs (AMD EPYC).", "PBEsol+U DFPT permittivity and Born charges with their ground state (12 atoms, 120 k-points, 480-point k-mesh for the field's response in a reduced basis, 800-point k-mesh for the sum of the electric susceptibility, spin-polarised): 4.4 min on 16 vCPUs (AMD EPYC).", "phono3py and FourPhonon, phonon Boltzmann transport with three-phonon scattering and randomly sampled four-phonon processes, after a fit of force constants to given forces (6 atoms, 2,142 three-phonon q-points): 4.2 min on 16 vCPUs (AMD EPYC).", "Together these used 14 vCPU-hours."]}}